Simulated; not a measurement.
{"formula": "Lu6RuO12", "space_group": "R-3", "property": "lattice thermal conductivity", "of": {"temperature_K": 600}, "method": {"name": "the phonons' Boltzmann equation with three-phonon, four-phonon and isotope scattering but none by electrons or spins, and wave-like tunnelling between branches, on forces from r²SCAN", "program": "The DFT code, phono3py 4.13 and FourPhonon 1.3, with our own scripts for the force constants", "known_error": "In our test on six metals, against the lattice's part in published calculations that have the electrons' scattering, three came within 15% and three were about 2 to 4 times too high, and four carbides and nitrides that we checked for their high values were 4 to 9 times too high."}, "notes": ["The crystal is taken as perfectly ordered, and any mixing of its elements on one kind of site, as in a solid solution, would usually lower the conductivity, and greatly if their masses differ widely.", "The conductivity is a mean over directions, for the perfect lattice as it is at 0 K, whether or not that survives to this temperature.", "The force constants were fitted to the forces in 74 randomly displaced supercells, without the long-range forces of Born charges, which need a gap.", "The forces are those of the ferromagnetic state that was calculated, at 0 K. Heat that the spins carry is left out, and so is their scattering of phonons. That scattering would lower the lattice's part, above all where the spins are disordered.", "In r²SCAN the crystal has no gap, or one of under 0.1 eV. Heat that electrons carry, which is most of a good metal's, is left out, and so is their scattering of phonons. In our test, InAs, InSb and black phosphorus, whose calculated gaps are under 0.1 eV, came within 13% of their measured conductivities. Cu, TiC and θ-TaN came within 15% of the lattice's part in published calculations that have that scattering, but W was 4 times as high. Al was about 2 to 3.5 times as high as published even without it. TiN, HfN, TaC and NbC, which were checked for their high values, were 4 to 9 times as high as published lattice parts.", "The strongest bonds set the cubic forces' share, which says little of a loosely held atom.", "The carriers' medians are weighted by the heat that each mode carries, and that of the free path needn't be the product of the other two. These medians follow whichever modes still carry the heat, so more scattering can raise them.", "Branches are counted from the lowest at each wavevector.", "The phonons' mesh has 375 wavevectors, and a listed mode's share of the heat is that of all its equivalent wavevectors together. The modes nearest Γ also stand for the longer waves that the mesh misses, so their shares, and those of the lowest frequencies, depend on the mesh. The four-phonon rates are sampled at random, so the lifetime and share of a mode that is scattered mostly that way can be far off.", "Tunnelling between branches is in the conductivity, and is left out of the shares of the heat and of the medians.", "The grains' walls are taken to scatter every phonon. The values by axis within one grain have the bulk crystal's tunnelling.", "The heat capacity and the diffusivity too are the vibrations' alone.", "The supercells' electrons are smeared by 0.2 eV, which weakens any anomaly that comes from the Fermi surface.", "Wavevectors q are in the reciprocal axes of the conventional cell.", "The remaining notes are on the crystal's structure and ground state.", "Without a U, r²SCAN can turn an insulating oxide or halide with moments into a metal.", "r²SCAN can give a metal moments that are too large, or that the real one lacks, and can choose the wrong order."], "caution": "Some of these results are doubtful; see the notes after them.", "structure": {"cell": {"a": 9.555, "c": 9.088}, "sites": [["Lu", "18f", 0.0435, 0.2567, 0.6452], ["Ru", "3a", 0, 0, 0], ["O", "18f", 0.0326, 0.2217, 0.3992], ["O", "18f", 0.0391, 0.1894, 0.8874]], "relaxed_in": "r²SCAN", "starting_structure": "a guess, made by putting other elements into another crystal's structure, and relaxing or resizing it with learned potentials"}, "values": {"conductivity_W_per_m_K": 1.7, "conductivity_by_axis_W_per_m_K": {"a": 1.6, "b": 1.6, "c": 1.8}, "isotopically_pure_conductivity_W_per_m_K": 1.7, "conductivity_in_100_nm_grains_W_per_m_K": 1.4, "conductivity_by_axis_within_one_100_nm_grain_W_per_m_K": {"a": 1.4, "b": 1.4, "c": 1.6}, "frequency_below_which_heat_is_carried_in_100_nm_grains_cm-1": {"50%": 54, "90%": 374}, "percent_of_heat_by_the_lowest_three_branches_in_100_nm_grains": 70, "lattice_thermal_diffusivity_mm2_per_s": 0.54, "isochoric_heat_capacity_MJ_per_m3_K": 3.09, "heat_carriers": {"median_free_path_nm": 15, "median_speed_km_per_s": 2.5, "median_lifetime_ps": 4.2, "percent_of_heat_capacity_that_carries_half_the_heat": 0.44}, "frequency_below_which_heat_is_carried_cm-1": {"50%": 46, "90%": 320}, "percent_of_heat_by_frequency_cm-1": {"0 to 50": 54, "50 to 100": 25, "100 to 150": 7, "150 to 200": 2, "200 to 250": 1, "250 to 300": 1, "300 to 350": 2, "350 to 400": 2, "400 to 450": 2, "450 to 500": 1, "over 500": 4}, "percent_of_heat_by_branch": {"1": 20, "2": 40, "3": 16, "4": 1, "5": 1, "6": 1, "7 to 57": 22}, "modes_that_carry_the_most_heat": [{"branch": 2, "at": "q = (1/5, 0, 0)", "equivalent_wavevectors": 6, "frequency_cm-1": 23, "speed_km_per_s": 2.8, "lifetime_ps": 36, "percent_of_heat": 13.0}, {"branch": 3, "at": "q = (1/5, 0, 0)", "equivalent_wavevectors": 6, "frequency_cm-1": 41, "speed_km_per_s": 4.7, "lifetime_ps": 4.2, "percent_of_heat": 4.3}, {"branch": 3, "at": "q = (0, 0, 1/5)", "equivalent_wavevectors": 2, "frequency_cm-1": 40, "speed_km_per_s": 5.2, "lifetime_ps": 9.9, "percent_of_heat": 3.9}, {"branch": 2, "at": "q = (1/5, 0, 1/5)", "equivalent_wavevectors": 6, "frequency_cm-1": 33, "speed_km_per_s": 2.9, "lifetime_ps": 9.6, "percent_of_heat": 3.0}, {"branch": 1, "at": "q = (1/5, 0, 1/5)", "equivalent_wavevectors": 6, "frequency_cm-1": 30, "speed_km_per_s": 2.7, "lifetime_ps": 10.0, "percent_of_heat": 2.8}, {"branch": 3, "at": "q = (0, 1/5, 1/5)", "equivalent_wavevectors": 6, "frequency_cm-1": 55, "speed_km_per_s": 4.4, "lifetime_ps": 3.7, "percent_of_heat": 2.7}, {"branch": 2, "at": "q = (0, 0, 1/5)", "equivalent_wavevectors": 2, "frequency_cm-1": 21, "speed_km_per_s": 2.8, "lifetime_ps": 23, "percent_of_heat": 2.7}, {"branch": 1, "at": "q = (0, 0, 1/5)", "equivalent_wavevectors": 2, "frequency_cm-1": 21, "speed_km_per_s": 2.8, "lifetime_ps": 23, "percent_of_heat": 2.7}], "heat_capacity_weighted_anharmonic_linewidth_percent_of_frequency": 5.8, "cubic_forces_at_classical_thermal_displacements_percent_of_harmonic": 23, "four_phonon_percent_of_heat_carrying_phonons_scattering": 22, "tunnelling_percent_of_conductivity": 33}, "ground_state": {"method": "r²SCAN", "program": "dft", "energy_above_hull_meV_per_atom": 3, "magnetic_order": "ferromagnetic"}, "notes_on_the_results": {"notes": ["The conductivity would be 22% higher without four-phonon scattering, and unchanged in the relaxation-time approximation.", "Our own correction for the longest sound waves, which phono3py's mesh samples poorly, gives 12% of the conductivity.", "Tunnelling isn't calculated again for the mean values without four-phonon scattering, with one isotope of each element and in grains, but is held at 0.55 W/(m K).", "By the fitted force constants, the lowest optical mode at Γ is 85 cm⁻¹, with 94% of its kinetic energy on Lu; and the lowest mode of the waves that double the cell, at q = (0, 1/2, 1), is 54 cm⁻¹, moving the atoms mostly perpendicular to c, with 87% of its kinetic energy on Lu and 13% on O.", "At 600 K its phonons are strongly damped. Heat then also shifts their frequencies, which is left out, and can change the value by a third or more.", "A separate calculation of its harmonic spectrum, by frozen waves, found no imaginary mode at its own wavevectors.", "The remaining notes are on the crystal's structure and ground state.", "The Ru ions lie on a symmetry axis and, by a rough count from the net moment, may have their d level partly filled. Uniform strains that split it led to no clearly lower state, but no run started from a Jahn–Teller distortion that alternates from ion to ion. So r²SCAN could have missed a gap that needs such a distortion, or an order of the orbitals or charges.", "The ground state's Fermi level lies about 0.1 eV below a gap of about 1.1 eV, with 1 hole between them for every 19 atoms.", "The ground state leaves out spin–orbit coupling, which is strong on Ru, and can change or remove the moments, and with them the order and any gap."]}, "run_times": {"this_property": ["Drawing of randomly displaced supercells: 2 s on 4 vCPUs (AMD EPYC).", "r²SCAN single point, 77 runs (spin-polarised): from 71 s (57 atoms, 24 k-points) to 12 min (95 atoms, 72 k-points) on 16 vCPUs (AMD EPYC), summing to 3.6 h.", "r²SCAN single point (95 atoms, 72 k-points, spin-polarised): 7.1 min on 32 vCPUs (AMD EPYC).", "phono3py and FourPhonon, phonon Boltzmann transport with three-phonon scattering and randomly sampled four-phonon processes, after a fit of force constants to given forces (19 atoms, 375 three-phonon q-points): 3.4 min on 16 vCPUs (AMD EPYC).", "Together these used 63 vCPU-hours."]}}